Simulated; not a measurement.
{"material": "monolayer SnSe on Sb(0001)", "family": "contacts to monolayer semiconductors", "design": {"channel": "SnSe", "contact": "Sb", "face": null}, "system": "monolayer SnSe on Sb(0001)", "channel": "SnSe", "contact": "Sb", "contact_structure": "arsenic type", "contact_face": "(0001)", "method": "One unstrained sheet on a slab of the contact, relaxed in r²SCAN+rVV10 by our DFT code, with 0.1 eV of Gaussian smearing, from a structure that the learned potential PET-MAD had chosen and relaxed. The free sheet's HSE06 band edges, with spin–orbit shifts from r²SCAN in VASP, are placed by the electrostatic potential at the sheet's innermost atoms. The values are the cells' weighted mean.", "check_against_measurements": {"summary": "Against published spectra of 18 monolayers on clean conductors (such as those of Bruix et al.), hole barriers were 0.20 eV off (root mean square, and 0.64 at worst), and the change from one channel to another 0.13 eV off, while three monolayer transistors' electron barriers (Xing et al. and Liu et al.) were 0.16 to 0.63 eV under the calculated ones. The change from one contact to another is much less sure: in those spectra it was 0.23 eV off, no better than predicting no change (0.20), and in devices, mostly of thicker flakes that were calculated as one sheet, it was 0.34 eV off against 0.42, a gain that rests on one laboratory's series, with only 5 of 14 large calculated changes measured at half their size or more. One more measured contact gave no result, as its relaxation didn't settle. A later comparison, with one spectrum each of MoSSe, WSSe, PtTe₂, phosphorene, arsenene and PbI₂ (such as that of Sakano et al.), was worse: their hole barriers were 0.38 eV off (0.73 for phosphorene), and a change of channel 0.41 eV, against 0.73 for predicting none. Beyond those, only the dichalcogenides of Mo and W, PtSe₂, InSe and GaSe were compared. The other properties, the metallic compounds and most of the other contacts weren't.", "properties": {"electron barrier": {"bar": "missed, with an error of 0.23 eV in a change of contact in spectra, against 0.20 for predicting no change, though it met the bar in devices and, over all the spectra, for a change of channel", "least_change_taken_as_resolved": "0.45 eV"}, "hole barrier": {"bar": "missed, with an error of 0.23 eV in a change of contact in spectra, against 0.20 for predicting no change, though it met the bar in devices and, over all the spectra, for a change of channel", "least_change_taken_as_resolved": "0.45 eV"}}, "failed": {"a barrier's change between two contacts, against spectra": "an error in a change of 0.23 eV, against a bar of 0.40 and 0.20 for predicting no change, though it beat that against devices"}}, "limits": "This is an ideal, clean and static contact to an undoped sheet, unlike a metal that is evaporated straight onto one. The free sheet's edges are moved rigidly, which leaves out the contact's screening of the gap and the mixing of their states. Barriers read from transistors can be far lower. Only pure Fe, Co and Ni have spin, and no charge density wave is looked for, though a contact's free top layer can relax into one. The sheet can shift one thin slab's work function by up to about 0.3 eV.", "definitions": "The electron barrier is the sheet's conduction edge less the Fermi level, and the hole barrier the Fermi level less its valence edge. The spacing is between the two facing planes of atoms. The work of separation parts the two without letting either relax.", "free_sheet": {"structure": "puckered", "lattice_A": [4.163, 4.5], "ionisation_energy_eV": 4.752, "electron_affinity_eV": 3.206}, "values": {"electron_barrier_eV": 0.823, "hole_barrier_eV": 0.722, "work_function_of_slab_underside_eV": 4.161, "vacuum_level_change_on_adding_sheet_eV": -0.011, "rigid_work_of_separation_J_per_m2": 0.364, "spacing_between_outer_planes_A": 3.193}, "cells": [{"contact_thickness": "6 planes", "contact_strains": [0.0007, -0.038], "area_A2": 93.68, "weight": 0.5, "values": {"electron_barrier_eV": 0.817, "hole_barrier_eV": 0.728, "work_function_of_slab_underside_eV": 4.155, "vacuum_level_change_on_adding_sheet_eV": -0.012, "rigid_work_of_separation_J_per_m2": 0.363, "spacing_between_outer_planes_A": 3.197}, "largest_force_eV_per_A": 0.01, "structure_from_learned_potential": {"cell_A": [[4.163, 0.0, 0.0], [0.0, 22.501, 0.0], [0.0, 0.0, 29.758]], "symbols": ["Sn", "Sn", "Se", "Se", "Sn", "Sn", "Se", "Se", "Sn", "Sn", "Se", "Se", "Sn", "Sn", "Se", "Se", "Sn", "Sn", "Se", "Se", "Sb", "Sb", "Sb", "Sb", "Sb", "Sb", "Sb", "Sb", "Sb", "Sb", "Sb", "Sb", "Sb", "Sb", "Sb", "Sb", "Sb", "Sb", "Sb", "Sb", "Sb", "Sb", "Sb", "Sb", "Sb", "Sb", "Sb", "Sb", "Sb", "Sb", "Sb", "Sb", "Sb", "Sb", "Sb", "Sb"], "positions_A": [[2.069, 17.047, 19.741], [4.15, 19.447, 22.514], [2.074, 17.548, 22.383], [4.157, 19.722, 19.792], [2.08, 21.614, 19.588], [4.158, 23.905, 22.552], [2.08, 22.012, 22.272], [4.156, 24.312, 19.865], [2.08, 26.208, 19.87], [4.161, 28.395, 22.69], [2.082, 26.498, 22.601], [4.158, 28.693, 19.958], [2.084, 30.598, 19.688], [4.15, 32.885, 22.584], [2.075, 30.995, 22.36], [4.148, 33.244, 19.883], [2.069, 35.138, 19.737], [4.143, 37.348, 22.758], [2.068, 35.473, 22.467], [4.149, 37.688, 20.069], [2.077, 18.865, 16.525], [0.004, 15.083, 16.486], [2.078, 11.352, 16.475], [-0.005, 7.643, 16.526], [2.073, 3.846, 16.478], [-0.002, 0.066, 16.495], [2.081, 21.32, 14.922], [-0.003, 17.586, 14.976], [2.086, 13.824, 14.926], [-0.003, 10.077, 14.931], [2.078, 6.352, 14.972], [-0.007, 2.555, 14.95], [0.0, 20.001, 12.54], [2.082, 16.251, 12.54], [0.0, 12.501, 12.54], [2.082, 8.75, 12.54], [0.0, 5.0, 12.54], [2.082, 1.25, 12.54], [0.0, 0.0, 10.995], [2.082, 18.751, 10.995], [0.0, 15.001, 10.995], [2.082, 11.251, 10.995], [0.0, 7.5, 10.995], [2.082, 3.75, 10.995], [2.082, 21.251, 8.544], [0.0, 17.501, 8.544], [2.082, 13.751, 8.544], [0.0, 10.001, 8.544], [2.082, 6.25, 8.544], [0.0, 2.5, 8.544], [2.082, 1.25, 7.0], [0.0, 20.001, 7.0], [2.082, 16.251, 7.0], [0.0, 12.501, 7.0], [2.082, 8.75, 7.0], [0.0, 5.0, 7.0]]}, "structure_after_dft": {"cell_A": [[4.163, 0.0, 0.0], [0.0, 22.501, 0.0], [0.0, 0.0, 29.758]], "symbols": ["Sn", "Sn", "Se", "Se", "Sn", "Sn", "Se", "Se", "Sn", "Sn", "Se", "Se", "Sn", "Sn", "Se", "Se", "Sn", "Sn", "Se", "Se", "Sb", "Sb", "Sb", "Sb", "Sb", "Sb", "Sb", "Sb", "Sb", "Sb", "Sb", "Sb", "Sb", "Sb", "Sb", "Sb", "Sb", "Sb", "Sb", "Sb", "Sb", "Sb", "Sb", "Sb", "Sb", "Sb", "Sb", "Sb", "Sb", "Sb", "Sb", "Sb", "Sb", "Sb", "Sb", "Sb"], "positions_A": [[2.072, 17.055, 19.682], [4.155, 19.425, 22.493], [2.073, 17.548, 22.321], [4.155, 19.717, 19.787], [2.074, 21.607, 19.513], [4.154, 23.868, 22.49], [2.073, 22.005, 22.196], [4.154, 24.306, 19.825], [2.072, 26.208, 19.831], [4.154, 28.39, 22.65], [2.073, 26.506, 22.563], [4.154, 28.717, 19.926], [2.073, 30.595, 19.619], [4.154, 32.885, 22.532], [2.073, 31.014, 22.287], [4.154, 33.269, 19.848], [2.073, 35.164, 19.666], [4.154, 37.338, 22.734], [2.073, 35.487, 22.394], [4.154, 37.716, 20.069], [2.081, 18.877, 16.507], [0.0, 15.081, 16.464], [2.082, 11.346, 16.444], [0.0, 7.629, 16.488], [2.082, 3.832, 16.432], [-0.0, 0.07, 16.457], [2.081, 21.324, 14.89], [-0.0, 17.595, 14.968], [2.082, 13.827, 14.903], [0.0, 10.076, 14.904], [2.081, 6.351, 14.94], [0.001, 2.548, 14.902], [0.0, 20.001, 12.549], [2.082, 16.251, 12.549], [0.0, 12.501, 12.549], [2.082, 8.75, 12.549], [0.0, 5.0, 12.549], [2.082, 1.25, 12.549], [0.0, 0.0, 11.016], [2.082, 18.751, 11.016], [0.0, 15.001, 11.016], [2.082, 11.251, 11.016], [0.0, 7.5, 11.016], [2.082, 3.75, 11.016], [2.082, 21.251, 8.636], [0.0, 17.501, 8.636], [2.082, 13.751, 8.636], [0.0, 10.001, 8.636], [2.082, 6.25, 8.636], [0.0, 2.5, 8.636], [2.082, 1.25, 7.093], [0.0, 20.001, 7.093], [2.082, 16.251, 7.093], [0.0, 12.501, 7.093], [2.082, 8.75, 7.093], [0.0, 5.0, 7.093]]}}, {"contact_thickness": "8 planes", "contact_strains": [0.0007, -0.038], "area_A2": 93.68, "weight": 0.5, "values": {"electron_barrier_eV": 0.829, "hole_barrier_eV": 0.716, "work_function_of_slab_underside_eV": 4.167, "vacuum_level_change_on_adding_sheet_eV": -0.011, "rigid_work_of_separation_J_per_m2": 0.366, "spacing_between_outer_planes_A": 3.189}, "largest_force_eV_per_A": 0.006, "structure_from_learned_potential": {"cell_A": [[4.163, 0.0, 0.0], [0.0, 22.501, 0.0], [0.0, 0.0, 33.751]], "symbols": ["Sn", "Sn", "Se", "Se", "Sn", "Sn", "Se", "Se", "Sn", "Sn", "Se", "Se", "Sn", "Sn", "Se", "Se", "Sn", "Sn", "Se", "Se", "Sb", "Sb", "Sb", "Sb", "Sb", "Sb", "Sb", "Sb", "Sb", "Sb", "Sb", "Sb", "Sb", "Sb", "Sb", "Sb", "Sb", "Sb", "Sb", "Sb", "Sb", "Sb", "Sb", "Sb", "Sb", "Sb", "Sb", "Sb", "Sb", "Sb", "Sb", "Sb", "Sb", "Sb", "Sb", "Sb", "Sb", "Sb", "Sb", "Sb", "Sb", "Sb", "Sb", "Sb", "Sb", "Sb", "Sb", "Sb"], "positions_A": [[0.003, 2.865, 23.6], [2.077, 5.157, 26.559], [-0.002, 3.265, 26.283], [2.078, 5.561, 23.871], [-0.001, 7.455, 23.866], [2.078, 9.646, 26.684], [-0.001, 7.749, 26.595], [2.081, 9.94, 23.952], [0.003, 11.844, 23.68], [2.079, 14.14, 26.571], [-0.0, 12.249, 26.35], [2.08, 14.5, 23.87], [0.001, 16.394, 23.72], [2.08, 18.595, 26.751], [0.0, 16.723, 26.45], [2.08, 18.953, 24.066], [0.0, 20.815, 23.752], [2.078, 23.201, 26.534], [-0.001, 21.304, 26.397], [2.081, 23.476, 23.811], [2.079, 18.831, 20.486], [-0.003, 15.096, 20.473], [2.078, 11.387, 20.515], [-0.003, 7.594, 20.472], [2.079, 3.817, 20.495], [-0.004, 0.112, 20.532], [2.079, 21.337, 18.978], [-0.001, 17.571, 18.924], [2.079, 13.824, 18.923], [-0.002, 10.098, 18.958], [2.08, 6.303, 18.941], [-0.002, 2.566, 18.922], [0.0, 20.001, 16.552], [2.082, 16.251, 16.552], [0.0, 12.501, 16.552], [2.082, 8.75, 16.552], [0.0, 5.0, 16.552], [2.082, 1.25, 16.552], [0.0, 0.0, 15.007], [2.082, 18.751, 15.007], [0.0, 15.001, 15.007], [2.082, 11.251, 15.007], [0.0, 7.5, 15.007], [2.082, 3.75, 15.007], [2.082, 21.251, 12.525], [0.0, 17.501, 12.525], [2.082, 13.751, 12.525], [0.0, 10.001, 12.525], [2.082, 6.25, 12.525], [0.0, 2.5, 12.525], [2.082, 1.25, 10.982], [0.0, 20.001, 10.982], [2.082, 16.251, 10.982], [0.0, 12.501, 10.982], [2.082, 8.75, 10.982], [0.0, 5.0, 10.982], [0.0, 0.0, 8.547], [2.082, 18.751, 8.547], [0.0, 15.001, 8.547], [2.082, 11.251, 8.547], [0.0, 7.5, 8.547], [2.082, 3.75, 8.547], [0.0, 2.5, 7.0], [2.082, 21.251, 7.0], [0.0, 17.501, 7.0], [2.082, 13.751, 7.0], [0.0, 10.001, 7.0], [2.082, 6.25, 7.0]]}, "structure_after_dft": {"cell_A": [[4.163, 0.0, 0.0], [0.0, 22.501, 0.0], [0.0, 0.0, 33.751]], "symbols": ["Sn", "Sn", "Se", "Se", "Sn", "Sn", "Se", "Se", "Sn", "Sn", "Se", "Se", "Sn", "Sn", "Se", "Se", "Sn", "Sn", "Se", "Se", "Sb", "Sb", "Sb", "Sb", "Sb", "Sb", "Sb", "Sb", "Sb", "Sb", "Sb", "Sb", "Sb", "Sb", "Sb", "Sb", "Sb", "Sb", "Sb", "Sb", "Sb", "Sb", "Sb", "Sb", "Sb", "Sb", "Sb", "Sb", "Sb", "Sb", "Sb", "Sb", "Sb", "Sb", "Sb", "Sb", "Sb", "Sb", "Sb", "Sb", "Sb", "Sb", "Sb", "Sb", "Sb", "Sb", "Sb", "Sb"], "positions_A": [[-0.002, 2.859, 23.468], [2.079, 5.124, 26.446], [-0.002, 3.262, 26.151], [2.079, 5.561, 23.779], [-0.003, 7.462, 23.783], [2.079, 9.647, 26.601], [-0.002, 7.764, 26.516], [2.079, 9.97, 23.875], [-0.002, 11.848, 23.566], [2.079, 14.141, 26.481], [-0.002, 12.27, 26.235], [2.079, 14.528, 23.797], [-0.003, 16.423, 23.616], [2.079, 18.592, 26.691], [-0.002, 16.742, 26.346], [2.079, 18.974, 24.026], [-0.003, 20.815, 23.641], [2.079, 23.182, 26.453], [-0.002, 21.305, 26.283], [2.079, 23.471, 23.746], [2.082, 18.832, 20.427], [-0.0, 15.101, 20.402], [2.082, 11.384, 20.445], [0.0, 7.587, 20.391], [2.082, 3.822, 20.418], [-0.0, 0.13, 20.471], [2.082, 21.347, 18.934], [0.0, 17.581, 18.864], [2.082, 13.83, 18.862], [0.0, 10.104, 18.899], [2.082, 6.299, 18.864], [-0.0, 2.574, 18.852], [0.0, 20.001, 16.518], [2.082, 16.251, 16.518], [0.0, 12.501, 16.518], [2.082, 8.75, 16.518], [0.0, 5.0, 16.518], [2.082, 1.25, 16.518], [0.0, 0.0, 14.981], [2.082, 18.751, 14.981], [0.0, 15.001, 14.981], [2.082, 11.251, 14.981], [0.0, 7.5, 14.981], [2.082, 3.75, 14.981], [2.082, 21.251, 12.612], [0.0, 17.501, 12.612], [2.082, 13.751, 12.612], [0.0, 10.001, 12.612], [2.082, 6.25, 12.612], [0.0, 2.5, 12.612], [2.082, 1.25, 11.077], [0.0, 20.001, 11.077], [2.082, 16.251, 11.077], [0.0, 12.501, 11.077], [2.082, 8.75, 11.077], [0.0, 5.0, 11.077], [0.0, 0.0, 8.704], [2.082, 18.751, 8.704], [0.0, 15.001, 8.704], [2.082, 11.251, 8.704], [0.0, 7.5, 8.704], [2.082, 3.75, 8.704], [0.0, 2.5, 7.162], [2.082, 21.251, 7.162], [0.0, 17.501, 7.162], [2.082, 13.751, 7.162], [0.0, 10.001, 7.162], [2.082, 6.25, 7.162]]}}], "run_times": ["starting structure from the learned potential PET-MAD, 2 runs (56 to 68 atoms): 38 to 43 s each on 16 vCPUs (AMD EPYC).", "r²SCAN+rVV10 relaxation in our DFT code, 2 runs (56 to 68 atoms): 838 to 1,237 s each on 16 vCPUs (AMD EPYC, Intel Xeon).", "r²SCAN+rVV10 single point in our DFT code (56 atoms): 225 s on 16 vCPUs (AMD EPYC).", "r²SCAN+rVV10 single points on the whole and its two parts in our DFT code, 2 runs (56 to 68 atoms): 223 to 225 s each on 16 vCPUs (AMD EPYC).", "r²SCAN+rVV10 single point in our DFT code (68 atoms): 197 s on 60 vCPUs (AMD EPYC)."]}